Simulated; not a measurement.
{"series": "The Si vacancy on NiSi2 (fluorite)", "what_changes": "the face", "about": "These values are gathered from the members' own records, and the series may have further members that aren't given here. A pair of members is compared in the methods that have both. The methods disagree on it if two put it in opposite orders, each by more than any stated margin, and it's otherwise too close to tell if one is within that margin. Signs are counted likewise. A percentage is null where the mean size is within the margin. Agreement between methods doesn't show that they're right.", "quantities": [{"quantity": "its migration barrier in the easiest direction, in eV", "methods_and_checks": ["Plane-wave DFT, on the structures of each member's meta-GGA, which began from a learned potential's search. PBEsol and RPBE are single points. A migration barrier is the highest saddle of the lowest route found on which the defect advances without end, over the lowest form that has the same atoms, which needn't lie on that route. The faces are bare and relaxed, and are ideal cuts unless a note says otherwise. A plane's energy here is the mean of an ideal cut's two sides, so a single face of another plane can be lower. This method missed its lab check. The main method differed from 11 measured barriers of a metal's own adatom, on faces of Al, Cu, Ir, Rh and W, by 22% on average (9 too high), and gave no value for 1 more. Our limit for passing is 20%. Vacancies, formation energies and compounds' faces are unchecked."], "members": [{"member": "(110)", "note": "Its cell has 90 sites. In r²SCAN the Ni vacancy on (110) forms for under 0.15 eV, so in equilibrium this face wouldn't stay as it was cut. In r²SCAN the Si adatom on (110) forms for under 0.15 eV, so in equilibrium this face wouldn't stay as it was cut.", "r²SCAN": 1.13, "PBEsol": 1.07, "RPBE": 0.92}, {"member": "(111)", "note": "Its cell has 81 sites. In r²SCAN the Si adatom on (111) forms for under 0.15 eV, so in equilibrium this face wouldn't stay as it was cut.", "r²SCAN": 1.08, "PBEsol": 1.04, "RPBE": 1.03}, {"member": "(311)", "note": "Its cell has 85 sites. On the potential it also had a lower form that was too wide, deep or tangled to be followed. In r²SCAN the Ni vacancy on (311) forms for under 0.15 eV, so in equilibrium this face wouldn't stay as it was cut. In r²SCAN the Si adatom on (311) forms for under 0.15 eV, so in equilibrium this face wouldn't stay as it was cut. In r²SCAN the Si vacancy on (311) forms for under 0.15 eV, so in equilibrium this face wouldn't stay as it was cut.", "r²SCAN": 0.89, "PBEsol": 0.75, "RPBE": 0.74}, {"member": "(331)", "note": "Its cell has 69 sites. In r²SCAN the Ni vacancy on (331) forms for under 0.15 eV, so in equilibrium this face wouldn't stay as it was cut. In r²SCAN the Si adatom on (331) forms for under 0.15 eV, so in equilibrium this face wouldn't stay as it was cut.", "r²SCAN": 1.0, "PBEsol": 1.05, "RPBE": 0.85}], "agreement": {"margin": 0.05, "all methods": {"on_each_member's_sign": {"agree": 4, "disagree": 0}, "on_each_pair's_order": {"agree": 3, "disagree": 0, "too_close_to_tell": 3}}, "PBEsol against r²SCAN": {"on_each_member's_sign": {"agree": 4, "disagree": 0}, "on_each_pair's_order": {"agree": 3, "disagree": 0, "too_close_to_tell": 3}, "mean_difference": -0.0475, "mean_absolute_difference_as_percent_of_the_mean_size": 7.1, "mean_absolute_difference_in_changes_between_members_as_percent_of_their_mean_size": 73.8}, "RPBE against r²SCAN": {"on_each_member's_sign": {"agree": 4, "disagree": 0}, "on_each_pair's_order": {"agree": 5, "disagree": 0, "too_close_to_tell": 1}, "mean_difference": -0.14, "mean_absolute_difference_as_percent_of_the_mean_size": 13.7, "mean_absolute_difference_in_changes_between_members_as_percent_of_their_mean_size": 60.0}}}, {"quantity": "its activation energy in the easiest direction, with its effective formation from the bulk at the exact composition, in eV", "methods_and_checks": ["Plane-wave DFT, on the structures of each member's meta-GGA, which began from a learned potential's search. PBEsol and RPBE are single points. A migration barrier is the highest saddle of the lowest route found on which the defect advances without end, over the lowest form that has the same atoms, which needn't lie on that route. The faces are bare and relaxed, and are ideal cuts unless a note says otherwise. A plane's energy here is the mean of an ideal cut's two sides, so a single face of another plane can be lower. This method missed its lab check. The main method differed from 11 measured barriers of a metal's own adatom, on faces of Al, Cu, Ir, Rh and W, by 22% on average (9 too high), and gave no value for 1 more. Our limit for passing is 20%. Vacancies, formation energies and compounds' faces are unchecked."], "members": [{"member": "(110)", "note": "Its cell has 90 sites. In r²SCAN the Ni vacancy on (110) forms for under 0.15 eV, so in equilibrium this face wouldn't stay as it was cut. In r²SCAN the Si adatom on (110) forms for under 0.15 eV, so in equilibrium this face wouldn't stay as it was cut.", "r²SCAN": 2.43, "PBEsol": 2.2, "RPBE": 1.81}, {"member": "(111)", "note": "Its cell has 81 sites. In r²SCAN the Si adatom on (111) forms for under 0.15 eV, so in equilibrium this face wouldn't stay as it was cut.", "r²SCAN": 2.02, "PBEsol": 1.81, "RPBE": 1.62}, {"member": "(331)", "note": "Its cell has 69 sites. In r²SCAN the Ni vacancy on (331) forms for under 0.15 eV, so in equilibrium this face wouldn't stay as it was cut. In r²SCAN the Si adatom on (331) forms for under 0.15 eV, so in equilibrium this face wouldn't stay as it was cut.", "r²SCAN": 2.25, "PBEsol": 2.14, "RPBE": 1.67}], "agreement": {"margin": 0.05, "all methods": {"on_each_member's_sign": {"agree": 3, "disagree": 0}, "on_each_pair's_order": {"agree": 2, "disagree": 0, "too_close_to_tell": 1}}, "PBEsol against r²SCAN": {"on_each_member's_sign": {"agree": 3, "disagree": 0}, "on_each_pair's_order": {"agree": 3, "disagree": 0}, "mean_difference": -0.183, "mean_absolute_difference_as_percent_of_the_mean_size": 8.2, "mean_absolute_difference_in_changes_between_members_as_percent_of_their_mean_size": 29.3}, "RPBE against r²SCAN": {"on_each_member's_sign": {"agree": 3, "disagree": 0}, "on_each_pair's_order": {"agree": 2, "disagree": 0, "too_close_to_tell": 1}, "mean_difference": -0.533, "mean_absolute_difference_as_percent_of_the_mean_size": 23.9, "mean_absolute_difference_in_changes_between_members_as_percent_of_their_mean_size": 53.7}}}]}